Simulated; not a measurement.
{"formula": "Cu8GeS6", "space_group": "Pmn2_1", "property": "infrared spectrum", "method": {"name": "r²SCAN, from the harmonic vibrations at Γ and the Born charges", "program": "dft", "known_error": "In our tests of r²SCAN on 200 measured infrared and Raman lines of 41 crystals, half of the frequencies were within 1.6% and nine in ten within 7%, soft ones worst, but no intensity was compared with a measurement."}, "notes": ["By symmetry, the optical modes are 19A2, seen in Raman spectra alone; and 25A1 + 18B1 + 25B2, seen in both Raman and infrared spectra.", "Only a few kinds of bond are examined in naming a mode's motion, so it may also stretch others.", "The lines are at their harmonic, transverse frequencies. Stability away from Γ wasn't calculated. Intensities are areas, averaged over directions and for a mole of the formula as it's written. A relative one has the largest as 100, and is null where symmetry forbids the line. Brackets give the direction of the field that is absorbed. Only the main shares of the kinetic energy are given.", "The remaining notes are on the crystal's structure and ground state.", "r²SCAN puts Cu's and Ag's filled d levels too high, so such a compound's gap is typically 0.6 to 1.1 eV too narrow, and can close."], "caution": "Some of these results are doubtful; see the notes after them.", "values": {"infrared_active_lines": 68, "strongest_line_cm-1": 417, "its_intensity_km_per_mol": 291, "total_intensity_km_per_mol": 2394, "highest_polar_longitudinal_frequency_cm-1": 460, "lines": [{"frequency_cm-1": 38, "symmetry": "A2", "relative_intensity": null, "raman_active": true, "kinetic_energy": "Cu 88%"}, {"frequency_cm-1": 41, "symmetry": "A1 (∥ c)", "relative_intensity": 12, "raman_active": true, "kinetic_energy": "Cu 89%"}, {"frequency_cm-1": 41, "symmetry": "B2 (∥ b)", "relative_intensity": 4, "raman_active": true, "kinetic_energy": "Cu 93%"}, {"frequency_cm-1": 47, "symmetry": "A2", "relative_intensity": null, "raman_active": true, "kinetic_energy": "Cu 91%"}, {"frequency_cm-1": 50, "symmetry": "B1 (∥ a)", "relative_intensity": 4, "raman_active": true, "kinetic_energy": "Cu 93%"}, {"frequency_cm-1": 53, "symmetry": "B1 (∥ a)", "relative_intensity": 0, "raman_active": true, "kinetic_energy": "Cu 94%"}, {"frequency_cm-1": 53, "symmetry": "A1 (∥ c)", "relative_intensity": 2, "raman_active": true, "kinetic_energy": "Cu 88%"}, {"frequency_cm-1": 55, "symmetry": "B2 (∥ b)", "relative_intensity": 1, "raman_active": true, "kinetic_energy": "Cu 93%"}, {"frequency_cm-1": 58, "symmetry": "A2", "relative_intensity": null, "raman_active": true, "kinetic_energy": "Cu 97%"}, {"frequency_cm-1": 60, "symmetry": "A2", "relative_intensity": null, "raman_active": true, "kinetic_energy": "Cu 98%"}, {"frequency_cm-1": 60, "symmetry": "B1 (∥ a)", "relative_intensity": 1, "raman_active": true, "kinetic_energy": "Cu 99%"}, {"frequency_cm-1": 61, "symmetry": "A1 (∥ c)", "relative_intensity": 7, "raman_active": true, "kinetic_energy": "Cu 85%"}, {"frequency_cm-1": 68, "symmetry": "B2 (∥ b)", "relative_intensity": 2, "raman_active": true, "kinetic_energy": "Cu 91%"}, {"frequency_cm-1": 70, "symmetry": "A2", "relative_intensity": null, "raman_active": true, "kinetic_energy": "Cu 86%"}, {"frequency_cm-1": 71, "symmetry": "B1 (∥ a)", "relative_intensity": 0, "raman_active": true, "kinetic_energy": "Cu 97%"}, {"frequency_cm-1": 71, "symmetry": "A1 (∥ c)", "relative_intensity": 4, "raman_active": true, "kinetic_energy": "Cu 78%, S 16%"}, {"frequency_cm-1": 73, "symmetry": "B2 (∥ b)", "relative_intensity": 5, "raman_active": true, "kinetic_energy": "Cu 93%"}, {"frequency_cm-1": 74, "symmetry": "A1 (∥ c)", "relative_intensity": 0, "raman_active": true, "kinetic_energy": "Cu 83%, S 16%"}, {"frequency_cm-1": 75, "symmetry": "A2", "relative_intensity": null, "raman_active": true, "kinetic_energy": "Cu 88%"}, {"frequency_cm-1": 76, "symmetry": "A1 (∥ c)", "relative_intensity": 0, "raman_active": true, "kinetic_energy": "Cu 94%"}, {"frequency_cm-1": 79, "symmetry": "A1 (∥ c)", "relative_intensity": 0, "raman_active": true, "kinetic_energy": "Cu 87%"}, {"frequency_cm-1": 79, "symmetry": "B1 (∥ a)", "relative_intensity": 4, "raman_active": true, "kinetic_energy": "Cu 90%"}, {"frequency_cm-1": 80, "symmetry": "B2 (∥ b)", "relative_intensity": 11, "raman_active": true, "kinetic_energy": "Cu 91%"}, {"frequency_cm-1": 81, "symmetry": "B2 (∥ b)", "relative_intensity": 0, "raman_active": true, "kinetic_energy": "Cu 80%"}, {"frequency_cm-1": 82, "symmetry": "B1 (∥ a)", "relative_intensity": 2, "raman_active": true, "kinetic_energy": "Cu 88%"}, {"frequency_cm-1": 83, "symmetry": "A2", "relative_intensity": null, "raman_active": true, "kinetic_energy": "Cu 94%"}, {"frequency_cm-1": 86, "symmetry": "A1 (∥ c)", "relative_intensity": 2, "raman_active": true, "kinetic_energy": "Cu 90%"}, {"frequency_cm-1": 88, "symmetry": "B2 (∥ b)", "relative_intensity": 8, "raman_active": true, "kinetic_energy": "Cu 93%"}, {"frequency_cm-1": 89, "symmetry": "B1 (∥ a)", "relative_intensity": 2, "raman_active": true, "kinetic_energy": "Cu 89%"}, {"frequency_cm-1": 89, "symmetry": "A2", "relative_intensity": null, "raman_active": true, "kinetic_energy": "Cu 83%"}, {"frequency_cm-1": 90, "symmetry": "B2 (∥ b)", "relative_intensity": 0, "raman_active": true, "kinetic_energy": "Cu 85%"}, {"frequency_cm-1": 95, "symmetry": "A2", "relative_intensity": null, "raman_active": true, "kinetic_energy": "Cu 74%, S 26%"}, {"frequency_cm-1": 99, "symmetry": "B1 (∥ a)", "relative_intensity": 0, "raman_active": true, "kinetic_energy": "Cu 73%, S 23%"}, {"frequency_cm-1": 101, "symmetry": "A1 (∥ c)", "relative_intensity": 0, "raman_active": true, "kinetic_energy": "Cu 75%, S 15%"}, {"frequency_cm-1": 101, "symmetry": "B2 (∥ b)", "relative_intensity": 5, "raman_active": true, "kinetic_energy": "Cu 77%, S 22%"}, {"frequency_cm-1": 102, "symmetry": "A1 (∥ c)", "relative_intensity": 1, "raman_active": true, "kinetic_energy": "Cu 88%"}, {"frequency_cm-1": 109, "symmetry": "B2 (∥ b)", "relative_intensity": 0, "raman_active": true, "kinetic_energy": "Cu 95%"}, {"frequency_cm-1": 115, "symmetry": "B2 (∥ b)", "relative_intensity": 8, "raman_active": true, "kinetic_energy": "Cu 55%, Ge 23%, S 22%"}, {"frequency_cm-1": 118, "symmetry": "A1 (∥ c)", "relative_intensity": 0, "raman_active": true, "kinetic_energy": "Cu 66%, S 22%"}, {"frequency_cm-1": 120, "symmetry": "B1 (∥ a)", "relative_intensity": 7, "raman_active": true, "kinetic_energy": "Cu 93%"}, {"frequency_cm-1": 123, "symmetry": "A2", "relative_intensity": null, "raman_active": true, "kinetic_energy": "Cu 95%"}, {"frequency_cm-1": 126, "symmetry": "B1 (∥ a)", "relative_intensity": 3, "raman_active": true, "kinetic_energy": "Cu 94%"}, {"frequency_cm-1": 128, "symmetry": "A2", "relative_intensity": null, "raman_active": true, "kinetic_energy": "Cu 91%"}, {"frequency_cm-1": 132, "symmetry": "A1 (∥ c)", "relative_intensity": 25, "raman_active": true, "kinetic_energy": "Cu 55%, S 24%, Ge 21%"}, {"frequency_cm-1": 137, "symmetry": "A2", "relative_intensity": null, "raman_active": true, "kinetic_energy": "Ge 42%, Cu 31%, S 26%"}, {"frequency_cm-1": 137, "symmetry": "B1 (∥ a)", "relative_intensity": 6, "raman_active": true, "kinetic_energy": "Cu 43%, Ge 32%, S 25%"}, {"frequency_cm-1": 142, "symmetry": "A1 (∥ c)", "relative_intensity": 10, "raman_active": true, "kinetic_energy": "Cu 73%"}, {"frequency_cm-1": 145, "symmetry": "B2 (∥ b)", "relative_intensity": 7, "raman_active": true, "kinetic_energy": "Cu 49%, S 31%, Ge 20%"}, {"frequency_cm-1": 149, "symmetry": "B2 (∥ b)", "relative_intensity": 2, "raman_active": true, "kinetic_energy": "Cu 82%, S 18%"}, {"frequency_cm-1": 161, "symmetry": "A1 (∥ c)", "relative_intensity": 1, "raman_active": true, "kinetic_energy": "Ge 39%, Cu 38%, S 23%"}, {"frequency_cm-1": 161, "symmetry": "B2 (∥ b)", "relative_intensity": 8, "raman_active": true, "kinetic_energy": "Ge 48%, S 35%, Cu 17%"}, {"frequency_cm-1": 181, "symmetry": "A2", "relative_intensity": null, "raman_active": true, "kinetic_energy": "S 89%", "motion": "stretches Cu–S"}, {"frequency_cm-1": 184, "symmetry": "B1 (∥ a)", "relative_intensity": 1, "raman_active": true, "kinetic_energy": "S 92%", "motion": "stretches Cu–S"}, {"frequency_cm-1": 202, "symmetry": "B2 (∥ b)", "relative_intensity": 10, "raman_active": true, "kinetic_energy": "S 71%, Cu 16%", "motion": "stretches Cu–S"}, {"frequency_cm-1": 207, "symmetry": "B1 (∥ a)", "relative_intensity": 7, "raman_active": true, "kinetic_energy": "S 91%", "motion": "stretches Cu–S"}, {"frequency_cm-1": 210, "symmetry": "A2", "relative_intensity": null, "raman_active": true, "kinetic_energy": "S 85%", "motion": "stretches Cu–S"}, {"frequency_cm-1": 211, "symmetry": "A1 (∥ c)", "relative_intensity": 0, "raman_active": true, "kinetic_energy": "S 84%, Cu 16%", "motion": "stretches Cu–S"}, {"frequency_cm-1": 219, "symmetry": "B2 (∥ b)", "relative_intensity": 83, "raman_active": true, "kinetic_energy": "S 70%, Cu 18%", "motion": "stretches Cu–S"}, {"frequency_cm-1": 227, "symmetry": "A1 (∥ c)", "relative_intensity": 61, "raman_active": true, "kinetic_energy": "S 75%, Cu 16%", "motion": "stretches Cu–S"}, {"frequency_cm-1": 230, "symmetry": "A1 (∥ c)", "relative_intensity": 4, "raman_active": true, "kinetic_energy": "S 87%", "motion": "stretches Cu–S"}, {"frequency_cm-1": 240, "symmetry": "B2 (∥ b)", "relative_intensity": 17, "raman_active": true, "kinetic_energy": "S 90%", "motion": "stretches Cu–S"}, {"frequency_cm-1": 241, "symmetry": "B1 (∥ a)", "relative_intensity": 33, "raman_active": true, "kinetic_energy": "S 73%, Cu 26%", "motion": "stretches Cu–S"}, {"frequency_cm-1": 242, "symmetry": "A2", "relative_intensity": null, "raman_active": true, "kinetic_energy": "S 73%, Cu 25%", "motion": "stretches Cu–S"}, {"frequency_cm-1": 250, "symmetry": "B1 (∥ a)", "relative_intensity": 33, "raman_active": true, "kinetic_energy": "S 90%", "motion": "stretches Cu–S"}, {"frequency_cm-1": 252, "symmetry": "B2 (∥ b)", "relative_intensity": 3, "raman_active": true, "kinetic_energy": "S 83%, Cu 17%", "motion": "stretches Cu–S"}, {"frequency_cm-1": 253, "symmetry": "A2", "relative_intensity": null, "raman_active": true, "kinetic_energy": "S 93%", "motion": "stretches Cu–S"}, {"frequency_cm-1": 257, "symmetry": "A1 (∥ c)", "relative_intensity": 10, "raman_active": true, "kinetic_energy": "S 78%, Cu 20%", "motion": "stretches Cu–S"}, {"frequency_cm-1": 280, "symmetry": "A1 (∥ c)", "relative_intensity": 13, "raman_active": true, "kinetic_energy": "S 87%", "motion": "stretches Cu–S"}, {"frequency_cm-1": 287, "symmetry": "B2 (∥ b)", "relative_intensity": 0, "raman_active": true, "kinetic_energy": "S 90%", "motion": "stretches Cu–S"}, {"frequency_cm-1": 294, "symmetry": "B2 (∥ b)", "relative_intensity": 6, "raman_active": true, "kinetic_energy": "S 93%", "motion": "stretches Cu–S"}, {"frequency_cm-1": 296, "symmetry": "A1 (∥ c)", "relative_intensity": 0, "raman_active": true, "kinetic_energy": "S 93%", "motion": "stretches Cu–S"}, {"frequency_cm-1": 302, "symmetry": "B1 (∥ a)", "relative_intensity": 7, "raman_active": true, "kinetic_energy": "S 90%", "motion": "stretches Cu–S"}, {"frequency_cm-1": 303, "symmetry": "A2", "relative_intensity": null, "raman_active": true, "kinetic_energy": "S 93%", "motion": "stretches Cu–S"}, {"frequency_cm-1": 315, "symmetry": "A1 (∥ c)", "relative_intensity": 18, "raman_active": true, "kinetic_energy": "S 73%, Cu 26%", "motion": "stretches Cu–S"}, {"frequency_cm-1": 316, "symmetry": "B2 (∥ b)", "relative_intensity": 1, "raman_active": true, "kinetic_energy": "S 71%, Cu 28%", "motion": "stretches Cu–S"}, {"frequency_cm-1": 340, "symmetry": "A1 (∥ c)", "relative_intensity": 16, "raman_active": true, "kinetic_energy": "S 66%, Cu 34%", "motion": "stretches Cu–S"}, {"frequency_cm-1": 341, "symmetry": "B2 (∥ b)", "relative_intensity": 6, "raman_active": true, "kinetic_energy": "S 65%, Cu 34%", "motion": "stretches Cu–S"}, {"frequency_cm-1": 346, "symmetry": "A2", "relative_intensity": null, "raman_active": true, "kinetic_energy": "S 72%, Cu 28%", "motion": "stretches Cu–S"}, {"frequency_cm-1": 347, "symmetry": "B1 (∥ a)", "relative_intensity": 40, "raman_active": true, "kinetic_energy": "S 73%, Cu 27%", "motion": "stretches Cu–S"}, {"frequency_cm-1": 375, "symmetry": "B2 (∥ b)", "relative_intensity": 0, "raman_active": true, "kinetic_energy": "S 98%", "motion": "stretches Ge–S"}, {"frequency_cm-1": 407, "symmetry": "A1 (∥ c)", "relative_intensity": 2, "raman_active": true, "kinetic_energy": "S 76%, Ge 23%", "motion": "stretches Ge–S"}, {"frequency_cm-1": 408, "symmetry": "B2 (∥ b)", "relative_intensity": 96, "raman_active": true, "kinetic_energy": "S 73%, Ge 26%", "motion": "stretches Ge–S"}, {"frequency_cm-1": 415, "symmetry": "A1 (∥ c)", "relative_intensity": 5, "raman_active": true, "kinetic_energy": "S 98%", "motion": "stretches Ge–S"}, {"frequency_cm-1": 417, "symmetry": "A1 (∥ c)", "relative_intensity": 100, "raman_active": true, "kinetic_energy": "S 69%, Ge 31%", "motion": "stretches Ge–S"}, {"frequency_cm-1": 428, "symmetry": "A2", "relative_intensity": null, "raman_active": true, "kinetic_energy": "S 70%, Ge 30%", "motion": "stretches Ge–S"}, {"frequency_cm-1": 430, "symmetry": "B1 (∥ a)", "relative_intensity": 93, "raman_active": true, "kinetic_energy": "S 67%, Ge 33%", "motion": "stretches Ge–S"}, {"frequency_cm-1": 460, "symmetry": "B2 (∥ b)", "relative_intensity": 0, "raman_active": true, "kinetic_energy": "S 77%, Ge 23%", "motion": "stretches Ge–S"}]}, "structure": {"cell": {"a": 7.007, "b": 6.947, "c": 9.765}, "sites": [["Cu", "2a", 0, 0.1096, 0], ["Cu", "2a", 0, 0.1993, 0.4339], ["Cu", "4b", 0.208, 0.6239, 0.8316], ["Cu", "4b", 0.2348, 0.665, 0.1076], ["Cu", "4b", 0.205, 0.0188, 0.2298], ["Ge", "2a", 0, 0.7482, 0.4828], ["S", "2a", 0, 0.2784, 0.2153], ["S", "2a", 0, 0.512, 0.6352], ["S", "2a", 0, 0.7776, 0.9808], ["S", "2a", 0, 1.0043, 0.6155], ["S", "4b", 0.2396, 0.258, 0.8597]], "relaxed_in": "r²SCAN", "starting_structure": "a measured one from the Crystallography Open Database"}, "ground_state": {"method": "r²SCAN", "program": "dft", "energy_above_hull_meV_per_atom": 71, "magnetic_order": "none"}, "notes_on_the_results": {"notes": ["The second strongest line, at 408 cm⁻¹, is 96% as strong as the strongest, so a small error could make them change places.", "The Born charges, as means over directions and each element's atoms, are 0.91 for Cu, 2.93 for Ge and −1.71 for S. A line's dipole needn't follow from the mean Born charges, since their principal values run from 0.52 to 1.27 for Cu and from −2.56 to −1.09 for S."]}, "run_times": {"this_property": ["r²SCAN DFPT Γ-point phonons, permittivity and Born charges with their ground state (30 atoms, 72 k-points, further k-points of its own for the field's response): 12 min on 16 vCPUs (Intel Xeon)."]}}